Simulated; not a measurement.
{"formula": "Hf2TiTe4", "space_group": "C2/m", "property": "plasma frequency and Fermi velocity", "method": {"name": "r²SCAN+rVV10", "program": "The DFT code and BoltzTraP2 26.3.1", "known_error": "In our tests on 28 metals, its plasma frequencies missed the measured ones by 13% in the median and were mostly too high, most of all in the magnets Fe and FeSn, at 1.7 and 2.6 times the measured."}, "notes": ["BoltzTraP2 interpolated the bands from 1202 irreducible k-points. The sums over the Fermi surface are at 300 K, without spin–orbit coupling. The plasma frequency is Drude's, unscreened. All electrons are taken to have one mean free path λ, which isn't calculated. Correlations that make electrons heavier are left out.", "These are the figures of the magnetic order that is given, and can change much with that order.", "The remaining notes are on the crystal's structure and ground state.", "r²SCAN+rVV10 can give a metal moments that are too large, or that the real one lacks, and can choose the wrong order."], "structure": {"cell": {"a": 14.995, "b": 3.871, "c": 6.999, "beta": 116.77}, "sites": [["Hf", "4i", 0.2518, 0, 0.2913], ["Ti", "2a", 0, 0, 0], ["Te", "4i", 0.106, 0, 0.4452], ["Te", "4i", 0.369, 0, 0.0384]], "relaxed_in": "r²SCAN+rVV10", "starting_structure": "a calculated one from the Alexandria database"}, "values": {"plasma_frequency_eV": 2.05, "rms_fermi_velocity_1e5_m_per_s": 2.68, "resistivity_times_mean_free_path_1e-16_ohm_m2": 35.1, "lowest_plasma_frequency_eV": 1.45, "highest_plasma_frequency_eV": 2.31, "resistivity_times_mean_free_path_along_best_axis_1e-16_ohm_m2": 26.5, "resistivity_times_mean_free_path_along_worst_axis_1e-16_ohm_m2": 64.2}, "ground_state": {"method": "r²SCAN+rVV10", "program": "dft", "energy_above_hull_meV_per_atom": 6, "magnetic_order": "antiferromagnetic"}, "notes_on_the_results": {"notes": ["The plasma frequency is 2.31 eV along b, 2.27 at 13° from the normal to the ab plane and 1.45 at 13° from a, with a root mean square of 2.05. On their own k-mesh, these sums have 0.58 states per eV and atom at the Fermi level.", "The resistivity times λ is 26.5 × 10⁻¹⁶ Ω m² along b, 31.1 at 10° from the normal to the ab plane and 64.2 at 10° from a, with a harmonic mean of 35.1."]}, "run_times": {"this_property": ["r²SCAN+rVV10 single point with band energies, 8 runs (14 atoms, 320 k-points, spin-polarised): from 58 s (bands at 64 k-points) to 2.5 min (bands at 320 k-points) on 16 vCPUs (AMD EPYC), summing to 16 min.", "BoltzTraP2, band interpolation and Boltzmann transport, 4 runs (14 atoms, 12 bands): from 3 s (64 irreducible k-points) to 10 s (1,202 irreducible k-points) on 4 vCPUs (Intel Xeon), summing to 20 s.", "Together these used 4.2 vCPU-hours."]}}